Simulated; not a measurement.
{"fragment": "RhF6", "formula": "RhF6", "covered_by": "F*, 10 in the cell, or 9.9 a nm²", "face": "Rh(111)", "about": "Part of a network of reactions for the thermal atomic layer deposition of Rh on itself. The slab was cut from the crystal at rev-vdW-DF2's lattice (a = 3.811 Å), and is 6.6 Å thick, with its lowest 50% of atoms held. In rev-vdW-DF2's tests of this slab with Cl, CO and an adatom, a finer k-mesh than the energies' moved an energy of adsorption by up to 0.01 eV (0.6%), a wider cell (where the site was the same) by 0.04 eV (2.1%), and more held layers by 0.06 eV (3.0%), where the percentages are of those energies' mean size. The clean slab has no moment in rev-vdW-DF2, but r²SCAN+rVV10 has a magnetic state that is 3 meV an atom lower, which isn't used.", "method": "Plane-wave PAW DFT in our DFT code. rev-vdW-DF2 made the structures and vibrations, from starts that learned potentials proposed, and r²SCAN+rVV10, optB88-vdW and RPBE are single points on those structures. optB88-vdW is close kin to rev-vdW-DF2, so their agreement shows little. RPBE has no dispersion, so it binds large fragments too weakly, to the slab and to each other. A star marks what is adsorbed. Energies are electronic, with no zero-point energy unless they say so. PET-MAD ran with D3 dispersion. The slab is Rh64, with its lowest 32 atoms held, in a cell of 1.01 nm² by 25 Å, with a dipole correction. Its k-mesh is 2×2 shifted for structures and 3×3 shifted for energies, which are extrapolated from a Gaussian smearing of 0.2 eV. Each energy had a search for lower electronic states. rev-vdW-DF2's also tested for a magnet, and the other methods have spin only where it found one. In a bond or a structure the slab's atoms are marked (s) and the layer's (l), and z is from the slab's highest atom under the layer alone. Atoms count as bonded within 1.22 times the sum of their covalent radii plus 0.1 Å, and hollows of different stacking aren't told apart. Wavenumbers are with the slab held still, so by the reduced mass the stretch of a bond to one of its atoms is too low, by up to about half where that atom is much the lighter. The layer is held still too, so the stretch of a heavy atom's bond to one of its light atoms can be several times too low. The layer's copies are spectators, and whatever the equation names is added to them. Every structure has that same count, which stay whole on the slab but are arranged anew, and its energy is taken against the layer alone, as its own search arranged it, which needn't be the lowest way. What is added can squeeze the spectators into the rest of a small cell, which can cost more than on a wide face at this coverage. Only a metal atom that is added, bare or in a complex, may bond to spectators, and not if one of its ligands is their like. Any other bond to one counts as another species, and so as another step. Whether such a layer would form, or last at a process's temperature, isn't tested here.", "the_layer_alone_in_rev-vdW-DF2": {"copies_by_their_bonds": {"F to 2 Rh": 4, "F to 1 Rh": 3, "F to 3 Rh": 3}}, "known_errors": ["Against 9 binding energies of H, O and small molecules on Ru, Rh and Ir, derived from measurements, the mean absolute error was 0.33 eV (29% of the mean size) in rev-vdW-DF2, 0.49 (43%) in r²SCAN+rVV10, 0.33 (29%) in optB88-vdW and 0.29 (25%) in RPBE. In rev-vdW-DF2, all of them were too strong. RPBE's error is mostly that of NH₃ and two alkanes, which it binds too weakly or not at all. In rev-vdW-DF2, 7 differences between them of over 0.2 eV (0.61 on average) were 25% off, and 100% had the right sign. So rev-vdW-DF2 missed our pass mark (0.2 eV and 25%, with differences under 50% off and 85% right in sign). Trends between faces are barely tested. No measured case had a halogen, a precursor or a large ligand, or was on Mo or a compound.", "In all 26 whole reactions that were checked against tabulated enthalpies (of metal halides, carbonyls and RuO₄), all four methods put the way from the gaseous precursor to the film too far uphill, by a mean 1.6 to 1.9 eV a molecule (47% to 57% of the mean size). Their spread doesn't show this error, and how it's shared among the steps is unknown.", "That check is of clean faces. Among spectators only two values were checked, water's binding among O on Ru and CO's barrier to burning among O on Rh (with 0.44 of a layer, against the measured 0.5), and the mean absolute error was 0.18 eV (20% of the mean size) in rev-vdW-DF2, 0.33 (37%) in r²SCAN+rVV10, 0.18 (21%) in optB88-vdW and 0.27 (30%) in RPBE. These are too few for a pass.", "A lower arrangement may exist. A fragment that is no step's reactant has seldom had such a start.", "Of 161 random states and tops on covered faces, a search twice as long from another seed found one lower by over 0.1 eV for 29 (18%), by 1.12 eV at most, and only a higher one for 25. It found one for 1 of the 2 that had none.", "In 14 random cases with no spin in the narrower cells, VASP's r²SCAN+rVV10 gave the saddles' heights over their two ends within 0.008 eV of this program's on average (1.0% of their mean size), and 0.04 eV at worst."], "search": "The learned potential PET-MAD relaxed 56 starts, and then 32 changes to the lowest. The starts brought the free molecule down onto the layer or into a hole in it, or took its poses from the clean face, so a lower form may lie behind a barrier. Some were set aside, as it broke up (3 starts). Another learned potential relaxed the lowest again. DFT relaxed 4 of the proposed structures.", "reaction": "RhF6(g) → RhF6*", "its_energy_eV": {"covered": {"rev-vdW-DF2": -2.54, "optB88-vdW": -2.74, "RPBE": -0.92, "range": "1.82 eV, 88% of their mean size (0.20 eV without RPBE)", "signs": "agree"}, "clean": {"rev-vdW-DF2": -4.08, "optB88-vdW": -4.31, "RPBE": -3.06}}, "rise_from_the_clean_face_eV": {"rev-vdW-DF2": 1.54, "r²SCAN+rVV10": 1.66, "optB88-vdW": 1.57, "RPBE": 2.14, "range": "0.60 eV, 35% of their mean size (0.12 eV without RPBE)", "signs": "agree"}, "in_rev-vdW-DF2": {"bonded": "F to 1 Rh (×3)", "bonded_on_the_clean_face": "F to 1 Rh (×3)", "bonds_to_the_slab_Å": {"F2–Rh(s)": [2.05], "F3–Rh(s)": [2.05], "F4–Rh(s)": [2.05]}, "own_bonds_Å": {"Rh1–F2": 2.0, "Rh1–F3": 2.0, "Rh1–F4": 2.0, "Rh1–F5": 1.85, "Rh1–F6": 1.85, "Rh1–F7": 1.84}, "bader_charge_e": -0.88, "bader_charges_e": {"Rh1": 1.98, "F2": -0.55, "F3": -0.54, "F4": -0.55, "F5": -0.41, "F6": -0.41, "F7": -0.41}, "work_function_eV": {"the_layer_alone": 7.8, "with_it": 8.55}, "moment_of_the_cell_μB": 1.31, "wavenumbers_cm-1": "51 53 85 116 132 133 195 199 199 227 227 264 336 345 345 425 428 441 630 630 655", "to_the_nearest_spectators_Å": ["F3–F(l) 2.77", "F2–F(l) 2.94", "F4–F(l) 2.94"], "structure_Å": "Rh1 0.00 0.00 3.24; F2 1.38 0.81 2.03; F3 -1.38 0.80 2.03; F4 -0.01 -1.60 2.03; F5 0.00 1.53 4.26; F6 -1.33 -0.77 4.26; F7 1.33 -0.77 4.26; Rh(s) 1.33 0.77 -0.01; Rh(s) -1.32 0.77 -0.02; Rh(s) 0.00 -1.53 -0.01; F(l) -3.74 2.16 1.56; F(l) 3.89 2.26 1.52; F(l) -0.01 -4.50 1.52"}, "notes_on_the_results": {"doubts": ["RhF6* has a moment, but r²SCAN+rVV10 would make the whole slab a magnet. So that method ran without spin, and its energy includes rev-vdW-DF2's change with spin, of -0.11 eV.", "RhF6* on the clean face has a moment, but r²SCAN+rVV10 would make the whole slab a magnet. So that method ran without spin, and its energy includes rev-vdW-DF2's change with spin, of -0.07 eV."]}, "run_times": ["a search for a fragment's layers with the learned potential PET-MAD (88 atoms): 1,709 s on 16 vCPUs (AMD EPYC).", "anneals by molecular dynamics, and relaxations with a learned potential, and not DFT (74 atoms): 104 s on one shared H100.", "relaxations with a learned potential, and not DFT, 2 runs (74 to 81 atoms): 1 to 2 s each on one shared H100.", "rev-vdW-DF2 relaxation of a slab in our DFT code, 8 runs (74 to 81 atoms): 43 to 795 s each on 16 vCPUs (AMD EPYC, Intel Xeon).", "rev-vdW-DF2 single point on a slab in our DFT code, with a search for lower electronic states, 5 runs (74 to 81 atoms): 21 to 808 s each on 16 vCPUs (AMD EPYC, Intel Xeon).", "a search for a fragment's poses with the learned potential PET-MAD (71 atoms): 843 s on 16 vCPUs (AMD EPYC).", "a search for a fragment's poses among spectators with the learned potential PET-MAD (81 atoms): 410 s on 16 vCPUs (AMD EPYC).", "r²SCAN+rVV10 single point on a slab in our DFT code, with a search for lower electronic states, 2 runs (74 to 81 atoms): 183 to 402 s each on 16 vCPUs (AMD EPYC, Intel Xeon).", "optB88-vdW single point on a slab in our DFT code, with a search for lower electronic states, 2 runs (74 to 81 atoms): 104 to 209 s each on 16 vCPUs (AMD EPYC, Intel Xeon).", "RPBE single point on a slab in our DFT code, with a search for lower electronic states, 2 runs (74 to 81 atoms): 83 to 543 s each on 16 vCPUs (Intel Xeon).", "rev-vdW-DF2 force constants of an adsorbate by finite differences in our DFT code, 2 runs (81 atoms): 503 to 943 s each on 16 vCPUs (AMD EPYC)."]}